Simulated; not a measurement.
{"material": "amorphous Si₆₂N₃₈ at 2.305 g/cm³", "nominal_atomic_percent": {"N": 38.0, "Si": 62.0}, "how_its_cells_were_made": "Learned potentials (NEPs) cooled 6 melts of about 100 atoms (starting temperature 3100 to 3500 K) at 5.7 to 22 K/ps, at the stated density. Of several coolings of each, the amorphous one of lowest energy was annealed by the learned potential PET-MAD. The amorphous ones were 6 from NEP89. VASP, in r²SCAN+rVV10 without spin, then relaxed each glass's atoms at 0 K. Springs hindered gas molecules from forming while it was hot. The density is an input. So fast a quench leaves far more dangling bonds than a real film has, and the composition may really crystallise or unmix.", "cell": "Number 4 of 6. One cell's values scatter about the glass's.", "atoms_in_the_cell": {"N": 38, "Si": 62}, "structure": {"method": "A learned potential's quench, last relaxed in r²SCAN+rVV10 by our DFT code.", "cubic_cell_side_angstrom": 11.788, "positions_angstrom": {"N": [[10.22, 3.06, 11.16], [8.41, 3.43, 1.36], [2.26, 10.41, 10.82], [10.9, 3.96, 2.82], [10.87, 9.45, 2.53], [0.69, 9.03, 4.64], [0.91, 5.65, 1.09], [1.59, 1.58, 2.85], [11.71, 0.59, 7.74], [2.27, 6.6, 4.06], [1.97, 1.12, 5.77], [2.85, 0.98, 0.37], [9.93, 5.65, 0.79], [2.13, 7.56, 11.15], [1.49, 8.24, 2.04], [10.72, 1.52, 1.64], [0.79, 11.19, 1.45], [1.53, 3.74, 4.53], [6.2, 3.11, 2.93], [5.76, 4.62, 0.44], [6.62, 1.67, 5.39], [4.11, 4.92, 3.84], [0.26, 4.81, 10.21], [11.21, 6.73, 3.26], [2.93, 4.91, 11.12], [1.02, 2.99, 0.46], [3.59, 6.31, 1.47], [0.17, 0.73, 10.89], [5.14, 3.88, 6.48], [7.47, 4.4, 5.02], [5.05, 7.54, 3.57], [8.88, 2.17, 3.77], [11.06, 0.02, 3.96], [7.24, 5.67, 2.57], [8.12, 4.86, 10.65], [3.6, 3.39, 1.68], [11.14, 2.34, 5.39], [3.97, 2.28, 4.34]], "Si": [[6.88, 4.17, 1.76], [11.46, 8.99, 9.19], [10.9, 3.63, 9.64], [9.12, 5.43, 9.3], [11.37, 2.03, 0.13], [9.78, 7.33, 6.47], [0.57, 1.79, 6.58], [2.32, 2.26, 1.38], [8.17, 8.06, 4.07], [9.32, 7.29, 0.47], [6.79, 10.59, 7.55], [4.21, 1.22, 10.97], [2.65, 5.05, 4.81], [3.35, 0.86, 6.95], [4.51, 3.39, 3.17], [9.18, 4.24, 0.06], [9.64, 9.71, 6.05], [1.84, 3.52, 7.79], [3.61, 4.73, 6.9], [1.25, 4.53, 11.58], [5.42, 7.7, 5.31], [4.97, 2.21, 5.83], [10.41, 5.84, 4.71], [7.2, 9.65, 5.45], [0.14, 0.61, 2.55], [8.17, 5.67, 4.05], [2.05, 6.97, 0.99], [9.92, 1.17, 4.81], [1.02, 5.49, 8.78], [3.81, 6.46, 3.16], [4.34, 10.57, 7.77], [3.88, 10.74, 10.14], [6.3, 5.15, 6.08], [9.68, 2.74, 2.35], [11.51, 10.62, 7.46], [6.63, 5.69, 11.09], [5.75, 9.02, 10.62], [1.2, 9.02, 10.92], [11.59, 3.8, 4.48], [0.05, 7.3, 7.61], [1.03, 7.69, 3.6], [9.58, 7.85, 9.98], [0.44, 1.37, 9.27], [1.56, 11.72, 11.73], [7.31, 2.8, 4.27], [4.02, 4.78, 0.68], [6.53, 7.32, 2.64], [2.74, 6.34, 10.04], [4.03, 6.73, 8.15], [7.82, 6.26, 7.57], [6.09, 7.02, 9.14], [11.06, 10.06, 4.18], [2.74, 1.77, 9.06], [11.23, 5.43, 1.94], [6.91, 7.71, 0.43], [9.96, 8.02, 2.58], [2.26, 2.09, 4.36], [7.6, 9.13, 9.26], [7.66, 0.22, 5.76], [0.43, 9.51, 1.39], [3.59, 8.57, 6.71], [1.22, 8.99, 6.34]]}}, "density": {"method": "It's an input.", "g_per_cm3": 2.3}, "pressure": {"method": "The static pressure at that density, in r²SCAN+rVV10 by our DFT code.", "known_error": "It was within 1.5 GPa of VASP's in 19 films. It depends on the quench, and isn't a prediction of a deposited film's stress.", "gpa": -2.9}, "thermal_conductivity": {"method": "Calculated by the harmonic theory of Allen and Feldman, in r²SCAN+rVV10 without spin, by our plane-wave PAW DFT code. That relaxed the cell's atoms again at its volume, to 0.003 eV/Å, and found its force constants by perturbation theory, at 500 eV and the k-point (¼, ¼, ¼). They were interpolated to 4×4×4 wavevectors, with the long-ranged forces of the Born charges. A mode's diffusivity sums its couplings to the others by the heat flux, and we gave that sum's delta function a Gaussian's standard deviation of 1.4 meV, which is four spacings of the lower half of the modes. The modes have Bose–Einstein statistics, and the structure is frozen at every temperature. Anharmonicity, the long free paths of sound waves, any electrons' heat and a film's interfaces are left out.", "known_error": "It failed its check, and can read far too low. For 17 films of silicon nitride, silicon and carbon at room temperature, it gave a median 0.7 of the measured value, and 0.4 to 1.0 for eight in ten. It told them apart no better than one constant does. Hydrogenated silicon came out at a third of the measured value, and a bulk diamond-like carbon at under a tenth. Three carbon films read 0.8 to 1.5 at room temperature, and 0.4 to 0.9 at 100 K.", "cautions": ["Some of these results are doubtful; see the notes after them."], "at_300_k_w_per_m_k": 0.785, "along_x_y_and_z_at_300_k_w_per_m_k": [0.821, 0.75, 0.784], "by_temperature_w_per_m_k": {"100 K": 0.372, "150 K": 0.541, "200 K": 0.654, "250 K": 0.731, "300 K": 0.785, "400 K": 0.852, "500 K": 0.891, "600 K": 0.914}, "notes_on_the_results": {"cautions": ["In this cell, halving or doubling the Gaussian changes the value at 100 K by 13%."]}}, "dielectric_response": {"method": "Perturbation theory in r²SCAN+rVV10 by our DFT code, on a shifted 2×2×2 mesh, with the ions' part from the harmonic modes at Γ. One soft mode can dominate that part in a cell.", "known_error": "These weren't checked against measurements, and defect levels in a quenched cell's gap can inflate them. In 16 cells the electronic constant was a median 7% above that of a method in VASP, and the static one 11%.", "electronic_dielectric_constant": 8.38, "static_dielectric_constant": 11.5, "mean_born_charges_e": {"N": -2.96, "Si": 1.81}}, "notes_on_the_results": {"remarks": ["The cells that count have small voids, as 4% of their volume lies over 2.5 Å from any atom."]}, "run_times": ["r²SCAN+rVV10 relaxation, perturbation theory with a field and Allen–Feldman sums in our DFT code (100 atoms): 714 s on 16 vCPUs (AMD EPYC)."]}